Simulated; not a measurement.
{"material": "amorphous SiO₂/largely crystalline HfO₂ with an oxide layer of 50% Dy and 50% Nd", "family": "dipole layers between amorphous silica and largely crystalline hafnia", "design": {"dopant": "Dy", "codopant": "Nd", "share": 50}, "added_cations_1e14_per_cm2": {"Dy": 3.63, "Nd": 3.63}, "method": "Learned potentials made this structure. NEP89 quenched the two films, and PET-MAD relaxed them, and then, with every mass set to 25 u, melted the middle of the stack at 5000 K, held it at 3200 K for 4.5 ps, cooled it to 1400 K in 9 ps and then to 100 K, and relaxed it. r²SCAN in our DFT code at 500 eV (PAW, Γ point, dipole correction) then relaxed it for up to 12 steps, towards 0.12 eV/Å. Atoms tagged 0 stayed where the potentials put them, and those tagged 2 moved as one body. The undoped stacks' and crystalline oxides' values were calculated beforehand in our DFT code, with the same PAW files. A threshold shift is the vacuum step of a blank, which is the same stack with a layer of HfO₂, less this stack's. The learned potential is poor for open 4f shells, so it melted Y in place of Dy, and only the DFT relaxation tells the two apart. There Dy is trivalent, with its 4f electrons held in the core, so their levels are left out of the gap. The learned potential is poor for open 4f shells, so it melted La in place of Nd, and only the DFT relaxation tells the two apart. There Nd is trivalent, with its 4f electrons held in the core, so their levels are left out of the gap.", "check_against_measurements": "This method missed its check: for six elements, differences between mean shifts were 0.32 V off, where 0.25 was allowed and predicting no change gives 0.44. That supports a large change's direction, and not its size. The other quantities are unchecked. Measured with Dy alone, in other stacks: about −0.25 V from a 1 nm cap, of which an unknown share reached the interface (Van Elshocht et al., Journal of Vacuum Science and Technology B 27, 209, 2009). No measured shift was compared for Nd.", "limits": "There is no silicon channel, gate metal or fixed charge, and the layer was put at the interface by hand. The potentials have no explicit long-range electrostatics. PET-MAD's energies favour large dipoles more than r²SCAN's do, so it probably exaggerates differences between layers. The slab's free faces can set its gap. The melt's height is fixed by an assumed volume for each oxide, which the added thickness mostly repeats.", "note": "This is one small glass. Its step scatters from glass to glass by 0.6 to 1.2 V, depending on the layer, so only the mean of many is a prediction. A state's shares are as our DFT code divides it among the atoms, and another division would give other shares.", "caution": "Some of these results are doubtful; see the notes after them.", "zero_of_the_shifts": "The blank only adds HfO₂ to HfO₂, which should shift nothing, yet its vacuum step lies 0.26 ± 0.05 V from that of the stack with no layer, for an unknown cause. So the zero of these shifts is unsure by about that much, and those from the blank were mostly more negative than the measured ones.", "threshold_shift_of_all_cells_V": {"mean": -0.592, "standard_error": 0.069, "cells": 128, "mean_from_the_stack_with_no_layer": -0.327}, "r2SCAN": {"vacuum_step_hafnia_less_silica_eV": -0.241, "slab_gap_eV": 4.156, "highest_filled_state_shares": {"O": 0.96, "Si": 0.0, "Hf": 0.03, "Nd": 0.0, "Dy": 0.01}, "lowest_empty_state_shares": {"O": 0.46, "Si": 0.0, "Hf": 0.47, "Nd": 0.06, "Dy": 0.01}, "threshold_shift_V": -0.213, "largest_force_left_eV_per_angstrom": 0.091, "dopants": {"Dy": {"effective_coordination_number": 4.86, "oxygen_bond_angstrom": 2.241, "share_of_its_oxygens_on_Si": 0.55, "share_of_its_oxygens_on_Hf": 0.5}, "Nd": {"effective_coordination_number": 6.16, "oxygen_bond_angstrom": 2.453, "share_of_its_oxygens_on_Si": 0.3, "share_of_its_oxygens_on_Hf": 0.75}}, "Si_O_Si_bridges": 42, "oxygens_on_one_Si": 12, "O_O_bonds": 0}, "structure_from_the_learned_potentials": {"cell_angstrom": [10.5, 10.5, 29.0], "elements": "O O Si Si Si O O O Si O O Si O O Si O Si O Si Si O O O O O Si O Si O O O O Si O Si Si O O Si O O O O Si O O O O O O Si O O Si O O O O O O Si O Si O Si Si O O O Si Si O O O O O O O Hf O O Hf O Hf O Hf Hf O Hf O Hf Hf O O Hf O O O Hf O O O O O O Hf O O Hf O O Hf O O Hf O Hf O Hf O Hf Hf Hf O Hf O Hf O O O Hf O O O O O O O O O Hf O O Hf Nd O O O O Dy Dy O O Dy O Dy O Nd O Nd O O O Nd", "tags": "11100011100110011011101000011110000000100010011110101111001111101011100022111121112122111221121122212221122111211111211112212211121212112211111211111111111111111111", "positions_angstrom": [[4.971, 9.118, 10.503], [9.462, 0.868, 10.416], [1.412, 6.952, 10.959], [5.177, 0.056, 6.785], [10.236, 8.836, 7.17], [8.065, 0.122, 8.484], [2.078, 4.12, 11.868], [1.525, 10.401, 10.497], [6.028, 2.548, 11.3], [1.141, 4.42, 7.564], [4.697, 5.555, 5.604], [1.181, 2.904, 11.519], [7.619, 2.82, 11.151], [2.021, 5.082, 5.199], [1.091, 3.98, 5.998], [0.459, 9.711, 12.907], [4.284, 7.642, 10.955], [6.965, 6.523, 6.747], [9.06, 10.029, 9.596], [4.793, 4.863, 9.41], [1.2, 6.031, 9.599], [5.476, 10.496, 8.348], [8.305, 6.782, 9.211], [4.266, 1.364, 6.386], [8.49, 2.088, 6.755], [3.159, 6.142, 5.73], [2.283, 10.496, 5.414], [4.993, 0.102, 9.839], [1.773, 6.653, 12.507], [1.402, 2.446, 9.968], [4.945, 6.332, 10.167], [9.384, 10.019, 6.375], [2.674, 8.983, 5.928], [4.204, 9.258, 6.505], [2.622, 1.268, 6.398], [8.585, 3.684, 6.411], [8.774, 4.814, 7.592], [2.877, 6.382, 7.317], [2.139, 1.081, 9.558], [6.706, 0.15, 6.178], [2.934, 7.616, 5.046], [1.292, 8.655, 6.759], [3.031, 10.033, 12.732], [8.154, 0.487, 6.906], [1.854, 2.555, 5.819], [8.354, 8.983, 10.638], [3.246, 4.594, 9.104], [8.74, 1.227, 12.903], [5.322, 3.657, 10.37], [9.471, 7.399, 6.978], [6.446, 5.043, 15.148], [7.084, 4.106, 5.82], [8.186, 6.527, 11.861], [8.949, 1.964, 11.474], [5.986, 0.904, 10.872], [4.549, 7.681, 12.54], [10.009, 3.853, 5.565], [5.543, 4.683, 7.968], [2.742, 7.802, 10.464], [10.401, 7.552, 10.953], [8.828, 7.381, 10.64], [7.005, 3.514, 14.904], [1.619, 0.042, 12.148], [2.164, 1.002, 7.958], [8.484, 6.443, 13.487], [2.068, 5.464, 8.38], [10.05, 3.14, 11.753], [3.705, 1.043, 9.98], [5.414, 2.502, 12.766], [8.352, 6.4, 7.61], [6.032, 5.204, 6.494], [10.206, 9.215, 8.751], [9.378, 3.367, 22.31], [1.872, 10.227, 21.691], [9.47, 10.272, 18.572], [6.506, 5.384, 16.725], [7.187, 1.326, 19.729], [1.635, 9.801, 18.384], [3.315, 8.628, 22.139], [7.03, 1.196, 17.204], [7.747, 4.366, 20.441], [8.548, 8.407, 18.829], [9.957, 8.711, 23.954], [5.916, 3.588, 21.128], [1.903, 1.632, 23.616], [3.084, 1.591, 21.953], [3.345, 8.714, 18.009], [5.092, 5.718, 21.063], [4.96, 2.5, 14.798], [4.132, 3.409, 22.105], [8.69, 1.448, 22.105], [0.653, 0.257, 19.887], [0.402, 1.751, 18.117], [6.814, 4.783, 22.85], [5.992, 0.164, 21.117], [7.068, 9.515, 13.873], [9.769, 7.061, 22.068], [7.216, 7.774, 23.881], [5.94, 6.647, 22.929], [1.88, 4.029, 17.73], [9.883, 10.202, 21.814], [1.508, 3.583, 21.816], [1.984, 8.679, 23.769], [6.743, 2.094, 22.125], [3.92, 8.531, 16.105], [0.629, 6.954, 23.529], [1.726, 6.843, 21.831], [4.771, 1.679, 20.365], [5.784, 7.339, 19.992], [2.594, 5.023, 20.068], [1.896, 5.058, 23.839], [5.412, 1.655, 18.334], [2.065, 1.719, 20.158], [1.659, 0.127, 15.738], [8.717, 1.679, 18.422], [6.969, 9.151, 19.876], [8.723, 5.271, 22.07], [7.463, 6.682, 18.93], [1.149, 3.534, 19.548], [5.697, 3.754, 18.951], [1.304, 6.736, 19.782], [3.026, 5.204, 22.13], [0.515, 3.416, 23.51], [0.541, 8.127, 16.009], [8.386, 8.57, 22.476], [9.899, 1.45, 23.797], [0.179, 9.873, 16.747], [10.472, 5.184, 19.723], [9.754, 1.825, 20.308], [7.382, 10.364, 22.473], [9.05, 9.798, 13.766], [9.919, 5.241, 23.85], [4.348, 2.532, 16.845], [5.4, 8.419, 21.692], [7.439, 6.968, 21.471], [3.2, 8.18, 20.173], [3.945, 6.794, 23.191], [4.311, 0.051, 22.377], [8.321, 8.561, 16.939], [10.352, 8.102, 19.6], [7.389, 4.744, 18.464], [2.288, 5.926, 15.308], [9.346, 5.187, 14.061], [0.691, 10.3, 23.403], [0.298, 5.663, 16.202], [0.294, 3.405, 15.471], [7.026, 6.234, 14.226], [4.842, 7.249, 18.277], [5.046, 0.532, 14.771], [1.914, 2.241, 16.274], [5.247, 9.981, 12.824], [9.209, 7.802, 13.92], [4.732, 10.256, 18.23], [9.124, 2.997, 14.345], [3.09, 2.972, 14.504], [3.047, 5.016, 13.494], [4.863, 4.835, 14.861], [6.266, 9.506, 16.176], [2.119, 6.923, 17.979], [2.246, 8.404, 14.421], [8.742, 3.573, 17.705], [1.44, 1.617, 12.477], [9.356, 0.277, 15.438], [3.84, 5.294, 17.264]]}, "structure_after_r2SCAN": {"cell_angstrom": [10.5, 10.5, 29.0], "elements": "O O Si Si Si O O O Si O O Si O O Si O Si O Si Si O O O O O Si O Si O O O O Si O Si Si O O Si O O O O Si O O O O O O Si O O Si O O O O O O Si O Si O Si Si O O O Si Si O O O O O O O Hf O O Hf O Hf O Hf Hf O Hf O Hf Hf O O Hf O O O Hf O O O O O O Hf O O Hf O O Hf O O Hf O Hf O Hf O Hf Hf Hf O Hf O Hf O O O Hf O O O O O O O O O Hf O O Hf Nd O O O O Dy Dy O O Dy O Dy O Nd O Nd O O O Nd", "tags": "11100011100110011011101000011110000000100010011110101111001111101011100022111121112122111221121122212221122111211111211112212211121212112211111211111111111111111111", "positions_angstrom": [[5.004, 9.112, 10.49], [9.538, 0.861, 10.386], [1.438, 7.009, 10.908], [5.177, 0.056, 6.785], [10.236, 8.836, 7.17], [8.065, 0.122, 8.484], [2.09, 4.189, 11.837], [1.585, 10.422, 10.498], [6.117, 2.569, 11.211], [1.141, 4.42, 7.564], [4.697, 5.555, 5.604], [1.233, 2.941, 11.511], [7.696, 2.799, 10.926], [2.021, 5.082, 5.199], [1.091, 3.98, 5.998], [0.527, 9.769, 12.894], [4.299, 7.64, 10.912], [6.965, 6.523, 6.747], [9.071, 10.032, 9.592], [4.792, 4.858, 9.393], [1.197, 6.048, 9.581], [5.476, 10.496, 8.348], [8.309, 6.802, 9.196], [4.266, 1.364, 6.386], [8.49, 2.088, 6.755], [3.159, 6.142, 5.73], [2.283, 10.496, 5.414], [5.012, 0.108, 9.847], [1.824, 6.727, 12.447], [1.435, 2.473, 9.96], [4.96, 6.318, 10.15], [9.384, 10.019, 6.375], [2.674, 8.983, 5.928], [4.204, 9.258, 6.505], [2.622, 1.268, 6.398], [8.585, 3.684, 6.411], [8.774, 4.814, 7.592], [2.877, 6.382, 7.317], [2.173, 1.106, 9.558], [6.706, 0.15, 6.178], [2.934, 7.616, 5.046], [1.292, 8.655, 6.759], [3.104, 10.034, 12.705], [8.154, 0.487, 6.906], [1.854, 2.555, 5.819], [8.353, 8.989, 10.63], [3.242, 4.597, 9.103], [8.716, 1.264, 12.835], [5.339, 3.63, 10.291], [9.471, 7.399, 6.978], [6.599, 5.131, 15.044], [7.084, 4.106, 5.82], [8.322, 6.47, 11.813], [8.992, 1.975, 11.409], [6.0, 0.899, 10.894], [4.541, 7.627, 12.503], [10.009, 3.853, 5.565], [5.543, 4.683, 7.968], [2.779, 7.818, 10.369], [10.447, 7.64, 10.886], [8.877, 7.398, 10.612], [7.174, 3.615, 14.808], [1.697, 0.077, 12.145], [2.164, 1.002, 7.958], [8.649, 6.5, 13.439], [2.068, 5.464, 8.38], [10.092, 3.14, 11.762], [3.744, 1.074, 9.96], [5.604, 2.688, 12.696], [8.352, 6.4, 7.61], [6.032, 5.204, 6.494], [10.206, 9.215, 8.751], [9.571, 3.492, 22.106], [2.065, 10.353, 21.487], [9.659, 10.379, 18.412], [6.621, 5.484, 16.614], [7.381, 1.441, 19.518], [1.789, 9.876, 18.23], [3.508, 8.753, 21.936], [7.177, 1.287, 17.006], [7.96, 4.491, 20.25], [8.677, 8.522, 18.605], [10.15, 8.836, 23.751], [6.113, 3.718, 20.948], [2.096, 1.758, 23.412], [3.277, 1.716, 21.749], [3.507, 8.814, 17.784], [5.284, 5.847, 20.867], [5.138, 2.6, 14.685], [4.325, 3.535, 21.902], [8.882, 1.574, 21.902], [0.851, 0.415, 19.699], [0.61, 1.882, 17.961], [7.006, 4.909, 22.647], [6.179, 0.279, 20.933], [7.146, 9.516, 13.874], [9.962, 7.186, 21.865], [7.408, 7.899, 23.677], [6.133, 6.773, 22.726], [2.073, 4.134, 17.493], [10.076, 10.328, 21.611], [1.7, 3.708, 21.613], [2.177, 8.804, 23.566], [6.938, 2.216, 21.921], [4.074, 8.623, 15.875], [0.822, 7.079, 23.326], [1.919, 6.968, 21.627], [4.96, 1.788, 20.179], [5.945, 7.461, 19.783], [2.783, 5.139, 19.856], [2.088, 5.184, 23.635], [5.591, 1.779, 18.167], [2.278, 1.848, 19.955], [1.822, 0.1, 15.599], [8.905, 1.774, 18.205], [7.098, 9.281, 19.634], [8.915, 5.396, 21.867], [7.627, 6.792, 18.732], [1.348, 3.64, 19.329], [5.913, 3.859, 18.786], [1.507, 6.84, 19.568], [3.219, 5.329, 21.927], [0.708, 3.541, 23.307], [0.62, 8.108, 15.879], [8.578, 8.696, 22.272], [10.092, 1.576, 23.594], [0.339, 9.871, 16.609], [10.674, 5.283, 19.414], [9.933, 1.958, 20.103], [7.575, 10.489, 22.27], [9.114, 9.879, 13.736], [10.112, 5.367, 23.647], [4.501, 2.678, 16.716], [5.592, 8.544, 21.489], [7.63, 7.113, 21.264], [3.398, 8.294, 19.965], [4.138, 6.92, 22.987], [4.503, 0.177, 22.174], [8.429, 8.736, 16.736], [10.484, 8.091, 19.274], [7.598, 4.844, 18.293], [2.505, 6.003, 15.15], [9.513, 5.278, 14.081], [0.884, 10.426, 23.2], [0.565, 5.612, 16.147], [0.524, 3.426, 15.297], [7.176, 6.322, 14.136], [5.016, 7.382, 18.051], [5.187, 0.64, 14.64], [2.12, 2.262, 16.091], [5.325, 9.919, 12.814], [9.329, 7.897, 13.759], [4.851, 10.392, 17.995], [9.283, 3.061, 14.27], [3.278, 3.066, 14.351], [3.243, 5.115, 13.34], [5.02, 4.929, 14.751], [6.339, 9.642, 16.091], [2.319, 7.004, 17.759], [2.304, 8.386, 14.314], [8.924, 3.676, 17.463], [1.537, 1.659, 12.462], [9.547, 0.414, 15.348], [4.02, 5.419, 17.028]]}, "notes_on_the_results": {"known_limit": "Where our DFT code holds a lanthanide's 4f shell in the core, it uses pslibrary's PAW files with an added f projector. That projector was set by agreement with VASP, so a repeat in VASP isn't wholly independent. "}, "run_times": ["melt and quench of 2 cells with the learned potential PET-MAD, 64 runs (164 atoms): 3,372 to 6,911 s each on 4 vCPUs (AMD EPYC).", "r²SCAN relaxation in our DFT code, 128 runs (164 atoms): 130 to 1,704 s each on 16 vCPUs (AMD EPYC, Intel Xeon).", "HSE06 single point in our DFT code, 4 runs (164 atoms): 450 to 790 s each on 16 vCPUs (AMD EPYC)."]}